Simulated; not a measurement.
{"formula": "ScPtP", "space_group": "Pnma", "property": "relaxed structure and formation energy", "method": {"name": "r²SCAN", "program": "our DFT code", "known_error": "On compounds other than oxides and halides in our tests, it missed measured formation enthalpies by 0.06 eV per atom and volumes by 1.6% on average. Its competing phases and elements may have used any of our builds. Put on one zero, their energies agreed within 0.13 meV per atom in nine of ten, but about one magnetic run in fifty ended in another state."}, "notes": ["A learned potential took the relaxation's first steps, and DFT finished it. No distortion of lower symmetry was looked for, except any that an order of spins or orbitals brings, so the crystal may be unstable against one.", "The values with spin–orbit coupling rest on a further run, with no atom moved. All the others leave it out. In our tests on six compounds, our DFT code and VASP differed by 0.01 eV per atom on average in the coupling's effect on the formation energy.", "The hull is built from a list of measured and predicted phases of these elements, in the same method. Most of those were relaxed by a learned potential and then loosely by DFT, which in a few left the potential's cell as it was.", "In our tests the cohesive energies of 22 transition metals missed by 0.4 eV per atom on average, and a compound carries its elements' errors in proportion.", "The states at the Fermi level are averaged over about 0.1 eV.", "The formation energy is relative to hcp Sc (ferromagnetic in r²SCAN, unlike the real metal; the moments lower that metal by about 40 meV per Sc atom), fcc Pt and black P (measured enthalpies usually start from red P or else from white P, which lies higher)."], "structure": {"cell": {"a": 6.677, "b": 3.829, "c": 7.411}, "sites": [["Sc", "4c", 0.0319, 0.25, 0.1818], ["Pt", "4c", 0.1557, 0.25, 0.5595], ["P", "4c", 0.2424, 0.25, 0.8742]], "relaxed_in": "r²SCAN", "before_relaxation": {"source": "a calculated one from the Materials Project", "space_group": "Pnma", "cell": {"a": 6.687, "b": 3.835, "c": 7.41}, "sites": [["Sc", "4c", 0.0315, 0.25, 0.1819], ["Pt", "4c", 0.1562, 0.25, 0.5598], ["P", "4c", 0.243, 0.25, 0.8745]]}}, "values": {"formation_energy_eV_per_atom": -1.355, "energy_above_hull_meV_per_atom": 0, "cohesive_energy_eV_per_atom": 5.72, "band_gap_eV": 0.0, "states_at_fermi_level_per_eV_per_atom": 0.05, "unenhanced_sommerfeld_coefficient_mJ_per_K2_per_mol_of_atoms": 0.13, "density_g_per_cm3": 9.5, "volume_Å3_per_atom": 15.79, "magnetic_order": "none", "formation_energy_with_spin_orbit_eV_per_atom": -1.337, "band_gap_with_spin_orbit_eV": 0.0, "states_at_fermi_level_with_spin_orbit_per_eV_per_atom": 0.05, "dimensions_of_bonding": 3, "is_polar": false, "nearest_neighbours_Å": {"Pt–P": 2.4, "Sc–P": 2.68}, "neighbours": {"Sc": "5 P (3 at 2.68 and 2 at 2.82 Å), 6 Pt at 2.92 to 3.08 Å and 4 Sc (2 at 3.33 and 2 at 3.49 Å)", "Pt": "4 P (1 at 2.40, 2 at 2.45 and 1 at 2.80 Å), 6 Sc at 2.92 to 3.08 Å and 2 Pt at 2.96 Å", "P": "4 Pt (1 at 2.40, 2 at 2.45 and 1 at 2.80 Å) and 5 Sc (3 at 2.68 and 2 at 2.82 Å)"}, "lowest_mixture_of_other_formulas": [{"formula": "ScP", "space_group": "Fm-3m", "share_of_atoms": 0.476, "formation_energy_eV_per_atom": -1.693, "structure_is_from": "the Materials Project"}, {"formula": "ScPt3", "space_group": "Pm-3m", "share_of_atoms": 0.381, "formation_energy_eV_per_atom": -1.119, "structure_is_from": "the Materials Project"}, {"formula": "PtP2", "space_group": "Pa-3", "share_of_atoms": 0.143, "formation_energy_eV_per_atom": -0.794, "structure_is_from": "the Materials Project"}], "energy_above_that_mixture_meV_per_atom": -10}, "notes_on_the_results": {"notes": ["Through its 5 P, Sc shares edges with 6 Sc and 6 Pt, and corners with 8 Sc (Sc–P–Sc 135 to 140°) and 8 Pt. Through its 4 P, Pt shares edges with 6 Sc and 2 Pt, and corners with 8 Sc and 8 Pt (Pt–P–Pt 103 to 128°).", "Another structure of this formula, one built by analogy with a form of LuPtP, in space group P-6m2, lies 18 meV per atom above the crystal.", "The relaxed crystal is itself among the listed phases, one from the Materials Project, and the Materials Project or the COD lists a sample in its space group.", "No lower state came from starting with parallel spins.", "It has no gap, as the valence and conduction bands overlap, by at least 0.28 eV.", "With spin–orbit coupling it has no gap, as the valence and conduction bands overlap by at least 0.25 eV. Without it there is none, as they overlap by at least 0.28 eV. The two overlaps come from different k-points, so a change in them needn't all be the coupling's."]}, "run_times": {"relaxation_and_ground_state": ["Our DFT code, r²SCAN single point, 4 runs (12 atoms): from 6 s (54 k-points, spin-polarised) to 13 s (168 k-points, spin-polarised, light settings) on 4 vCPUs (AMD EPYC), summing to 40 s.", "Our DFT code, r²SCAN single point (12 atoms, 480 k-points): 9 s on 16 vCPUs (AMD EPYC).", "Our DFT code, r²SCAN relaxation (12 atoms, 224 k-points, 5 steps): 6 s on 16 vCPUs (AMD EPYC).", "Our DFT code, r²SCAN single point with band energies, 2 runs (12 atoms, 250 k-points): 13 s (bands at 226 k-points) and 19 s (bands at 652 k-points) on 16 vCPUs (AMD EPYC).", "Our DFT code, r²SCAN single point with band energies, 2 runs (12 atoms, 250 k-points): 13 s (bands at 31 k-points) and 13 s (bands at 15 k-points) on 4 vCPUs (AMD EPYC).", "Our DFT code, r²SCAN single point with density of states (12 atoms, 108 k-points, 864-point k-mesh for the density of states): 8 s on 16 vCPUs (AMD EPYC).", "Our DFT code, r²SCAN+SOC single point with density of states (12 atoms, 108 k-points, 864-point k-mesh for the density of states): 78 s on 16 vCPUs (AMD EPYC).", "Our DFT code, r²SCAN+SOC single point with band energies (12 atoms, 108 k-points, bands at 14 k-points): 11 s on 16 vCPUs (AMD EPYC).", "Together these used 43 vCPU-minutes."]}}